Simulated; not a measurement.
{"formula": "Ce2SeCl2F2", "space_group": "R-3m", "property": "effective masses", "method": {"name": "r²SCAN+rVV10 without spin–orbit coupling or phonons, as the bare bands' conductivity masses, averaged over each edge's carriers at 300 K", "program": "The DFT code and BoltzTraP2 26.3.1"}, "notes": ["A carrier's mass is the harmonic mean over directions.", "The distance to the next band is the least at one k-point, among the states within 0.1 eV of the edge.", "The masses are averaged over magnetic domains.", "The moments are held in their order, which a real crystal may have lost at 300 K. Another order, even of nearly the same energy, can halve or double a heavy mass.", "Values are capped at 50 mₑ. A heavier mass is only rough, and the interpolation's noise can make it far too light.", "The magnetic cell is 4 times as large as the crystal's primitive cell. That folds the bands, so the next band can be the same one, brought from another wavevector.", "The remaining notes are on the crystal's structure and ground state.", "r²SCAN leaves the 4f electron of trivalent Ce at the Fermi level, which can make an insulator a metal. A partly filled 4f shell has several states in r²SCAN, and a calculation can end in one that is up to 0.1 eV per atom above the lowest.", "r²SCAN+rVV10 can choose the wrong magnetic order, or give one to a crystal that really has none."], "caution": "Some of these results are doubtful; see the notes after them.", "structure": {"cell": {"a": 4.145, "c": 31.083}, "sites": [["Ce", "6c", 0, 0, 0.2671], ["Se", "3a", 0, 0, 0], ["Cl", "6c", 0, 0, 0.1219], ["F", "6c", 0, 0, 0.4]], "relaxed_in": "r²SCAN+rVV10", "starting_structure": "a calculated one, made by putting other elements into a structure from the Materials Project or the Crystallography Open Database and relaxing it with the learned potential PET-OMat"}, "values": {"electron_mass_mₑ": "over 50", "electron_masses_by_direction_mₑ": {"in the ab plane": "over 50", "along c": "over 50"}, "electron_density_of_states_mass_mₑ": "over 50", "distance_to_the_next_conduction_band_of_its_spin_eV": 0.0, "hole_mass_mₑ": "over 50", "hole_masses_by_direction_mₑ": {"in the ab plane": "over 50", "along c": "over 50"}, "hole_density_of_states_mass_mₑ": 23, "effective_density_of_valence_states_at_300_K_per_cm3": 2.9e+21, "distance_to_the_next_valence_band_of_its_spin_eV": 0.0}, "ground_state": {"method": "r²SCAN+rVV10", "program": "dft", "energy_above_hull_meV_per_atom": 20, "magnetic_order": "antiferromagnetic", "kind_of_order_is_decided_in_this_method": false}, "notes_on_the_results": {"notes": ["Electrons: 350 mₑ in the ab plane and 1600 along c, with a harmonic mean of 470. Their density-of-states mass, with all bands and valleys, is 52 mₑ. At the edge's own wavevector, the next band of its spin lies 0.01 eV higher. Among the states within 0.1 eV of the edge, that vertical distance falls to zero.", "Holes: 79 mₑ in the ab plane and 510 along c, with a harmonic mean of 110. Their density-of-states mass, with all bands and valleys, is 23.5 mₑ. At the edge's own wavevector, the next band of its spin lies 0.06 eV lower. Among the states within 0.1 eV of the edge, that vertical distance falls to zero.", "The gap of these bands, 0.98 eV, is well under HSE06's, 3.65, so their edges may be other states than the real ones, or have other shapes.", "The conduction band may be cerium's 4f, which r²SCAN misplaces.", "The interpolation failed our checks on a uniform k-mesh of 90 points, so these masses are from one of 240, with any finer points near the band edges.", "The remaining notes are on the crystal's structure and ground state.", "The magnetic order is undecided, since the states that were compared may fill their orbitals differently.", "Beside the open 4f shell of trivalent Ce, the gap in r²SCAN+rVV10 usually opens at the 4f levels, and one of this size was typically a third of HSE06's in our tests."], "on_the_method": {"known_error": "We have no test on magnets or on bands as narrow as its electrons' and holes', whose masses depend strongly on the functional, and whose real carriers often hop as small polarons."}}, "run_times": {"this_property": ["r²SCAN+rVV10 single point with band energies, 10 runs (28 atoms, 72 k-points, spin-polarised): from 4.6 min (bands at 1 k-point) to 18 min (bands at 320 k-points) on 16 vCPUs, summing to 78 min.", "BoltzTraP2, band interpolation and Boltzmann transport, 2 runs (28 atoms, 32 bands): 7 s (44 irreducible k-points) and 7 s (118 irreducible k-points) on 4 vCPUs (AMD EPYC).", "Together these used 21 vCPU-hours."]}}